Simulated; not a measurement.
{"formula": "Sr3Fe2RhO9", "space_group": "P4/mmm", "property": "plasma frequency and Fermi velocity", "method": {"name": "r²SCAN+U (U = 2.5 eV on Fe)", "program": "The DFT code and BoltzTraP2 26.3.1", "known_error": "In our tests on 28 metals, its plasma frequencies missed the measured ones by 13% in the median and were mostly too high, most of all in the magnets Fe and FeSn, at 1.7 and 2.6 times the measured."}, "notes": ["BoltzTraP2 interpolated the bands from 300 irreducible k-points. The sums over the Fermi surface are at 300 K, without spin–orbit coupling. The plasma frequency is Drude's, unscreened. All electrons are taken to have one mean free path λ, which isn't calculated. Correlations that make electrons heavier are left out.", "These figures depend on the U, and this method can leave a real Mott insulator metallic.", "These are the figures of the magnetic order that is given, and can change much with that order.", "The remaining notes are on the crystal's structure and ground state.", "r²SCAN+U can choose the wrong magnetic order, or give one to a crystal that really has none."], "caution": "The crystal's structure or ground state is in some doubt; see the notes after the results.", "structure": {"cell": {"a": 3.871, "c": 11.756}, "sites": [["Sr", "1a", 0, 0, 0], ["Sr", "2g", 0, 0, 0.3231], ["Fe", "2h", 0.5, 0.5, 0.1638], ["Rh", "1d", 0.5, 0.5, 0.5], ["O", "1c", 0.5, 0.5, 0], ["O", "2e", 0, 0.5, 0.5], ["O", "2h", 0.5, 0.5, 0.3311], ["O", "4i", 0, 0.5, 0.165]], "relaxed_in": "r²SCAN+U (U = 2.5 eV on Fe)", "starting_structure": "a calculated one, made by putting other elements into a structure from the Materials Project or the Crystallography Open Database and relaxing it with the learned potential PET-OMat"}, "values": {"plasma_frequency_eV": 3.19, "rms_fermi_velocity_1e5_m_per_s": 4.93, "resistivity_times_mean_free_path_1e-16_ohm_m2": 25.2, "lowest_plasma_frequency_eV": 1.64, "highest_plasma_frequency_eV": 3.73, "resistivity_times_mean_free_path_along_best_axis_1e-16_ohm_m2": 18.4, "resistivity_times_mean_free_path_along_worst_axis_1e-16_ohm_m2": 97.2, "spin_polarisation_of_current_percent": 32}, "ground_state": {"method": "r²SCAN+U", "program": "dft", "energy_above_hull_meV_per_atom": 26, "magnetic_order": "ferromagnetic"}, "notes_on_the_results": {"notes": ["The plasma frequency is 3.73 eV in the ab plane and 1.64 along c, with a root mean square of 3.19.", "The resistivity times λ is 18.4 × 10⁻¹⁶ Ω m² in the ab plane and 97.2 along c, with a harmonic mean of 25.2.", "The mean plasma frequency is 2.58 eV for the majority spin and 1.86 eV for the minority spin, which add in squares. In these sums the two spins have 0.08 and 0.11 states per eV and atom, with root-mean-square velocities of 6.14 and 3.80 × 10⁵ m/s. With one relaxation time, the current's spin polarisation is 32%, in favour of the majority spin.", "The remaining notes are on the crystal's structure and ground state.", "Another structure of this formula, one from Alexandria in space group P-3m1, lies 13 meV per atom below the crystal.", "The Fe and Rh ions lie on a symmetry axis and, by a rough count from the net moment, may have their d level partly filled, and no run started from a Jahn–Teller distortion that alternates from ion to ion. So r²SCAN+U could have missed a gap that needs such a distortion, or an order of the orbitals or charges.", "The crystal comes out as a metal with its U, which suits insulators: a U favours moments, and an order of charges or orbitals that would open a gap can be missed.", "The ground state leaves out spin–orbit coupling, which is strong on Rh, and can change or remove the moments, and with them the order and any gap."]}, "run_times": {"this_property": ["r²SCAN+U single point with band energies, 5 runs (15 atoms, 648 k-points, spin-polarised): from 19 s (bands at 56 k-points) to 48 s (bands at 320 k-points) on 16 vCPUs, summing to 2.7 min.", "BoltzTraP2, band interpolation and Boltzmann transport, 3 runs (15 atoms): from 6 s (14 bands, 56 irreducible k-points) to 9 s (15 bands, 300 irreducible k-points) on 4 vCPUs (AMD EPYC), summing to 23 s.", "Together these used 45 vCPU-minutes."]}}